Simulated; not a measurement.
{"material": "amorphous SiO₂/largely crystalline HfO₂ with an oxide layer of 75% Nb and 25% Dy", "family": "dipole layers between amorphous silica and largely crystalline hafnia", "design": {"dopant": "Dy", "codopant": "Nb", "share": 75}, "added_cations_1e14_per_cm2": {"Dy": 1.81, "Nb": 5.44}, "method": "Learned potentials made this structure. NEP89 quenched the two films, and PET-MAD relaxed them, and then, with every mass set to 25 u, melted the middle of the stack at 5000 K, held it at 3200 K for 4.5 ps, cooled it to 1400 K in 9 ps and then to 100 K, and relaxed it. r²SCAN in our DFT code at 500 eV (PAW, Γ point, dipole correction) then relaxed it for up to 12 steps, towards 0.12 eV/Å. Atoms tagged 0 stayed where the potentials put them, and those tagged 2 moved as one body. The undoped stacks' and crystalline oxides' values were calculated beforehand in our DFT code, with the same PAW files. A threshold shift is the vacuum step of a blank, which is the same stack with a layer of HfO₂, less this stack's. The learned potential is poor for open 4f shells, so it melted Y in place of Dy, and only the DFT relaxation tells the two apart. There Dy is trivalent, with its 4f electrons held in the core, so their levels are left out of the gap.", "check_against_measurements": "This method missed its check: for six elements, differences between mean shifts were 0.32 V off, where 0.25 was allowed and predicting no change gives 0.44. That supports a large change's direction, and not its size. The other quantities are unchecked. Measured with Dy alone, in other stacks: about −0.25 V from a 1 nm cap, of which an unknown share reached the interface (Van Elshocht et al., Journal of Vacuum Science and Technology B 27, 209, 2009). No measured shift was compared for Nb.", "limits": "There is no silicon channel, gate metal or fixed charge, and the layer was put at the interface by hand. The potentials have no explicit long-range electrostatics. PET-MAD's energies favour large dipoles more than r²SCAN's do, so it probably exaggerates differences between layers. The slab's free faces can set its gap. The melt's height is fixed by an assumed volume for each oxide, which the added thickness mostly repeats.", "note": "This is one small glass. Its step scatters from glass to glass by 0.6 to 1.2 V, depending on the layer, so only the mean of many is a prediction. A state's shares are as our DFT code divides it among the atoms, and another division would give other shares.", "caution": "Some of these results are doubtful; see the notes after them.", "zero_of_the_shifts": "The blank only adds HfO₂ to HfO₂, which should shift nothing, yet its vacuum step lies 0.26 ± 0.05 V from that of the stack with no layer, for an unknown cause. So the zero of these shifts is unsure by about that much, and those from the blank were mostly more negative than the measured ones. This layer's mean shift is negative from the blank and positive from the stack with no layer, so the calculation doesn't show which way it moves a threshold.", "threshold_shift_of_all_cells_V": {"mean": -0.151, "standard_error": 0.07, "cells": 128, "mean_from_the_stack_with_no_layer": 0.113}, "r2SCAN": {"vacuum_step_hafnia_less_silica_eV": -0.519, "slab_gap_eV": 3.223, "highest_filled_state_shares": {"Si": 0.0, "O": 0.95, "Hf": 0.04, "Dy": 0.0, "Nb": 0.0}, "lowest_empty_state_shares": {"Si": 0.01, "O": 0.31, "Hf": 0.01, "Dy": 0.01, "Nb": 0.67}, "threshold_shift_V": -1.322, "largest_force_left_eV_per_angstrom": 0.101, "dopants": {"Dy": {"effective_coordination_number": 5.92, "oxygen_bond_angstrom": 2.346, "share_of_its_oxygens_on_Si": 0.23, "share_of_its_oxygens_on_Hf": 0.62}, "Nb": {"effective_coordination_number": 5.0, "oxygen_bond_angstrom": 1.947, "share_of_its_oxygens_on_Si": 0.38, "share_of_its_oxygens_on_Hf": 0.33}}, "Si_O_Si_bridges": 43, "oxygens_on_one_Si": 10, "O_O_bonds": 0}, "structure_from_the_learned_potentials": {"cell_angstrom": [10.5, 10.5, 30.0], "elements": "Si O O O O Si Si O O O Si O Si O O Si Si O Si Si O O O O O O O Si O O Si O O O O O O O Si O Si Si O O Si O Si O O O O Si O O O O Si O O O Si O O Si O O Si O O Si Si Si O O O O Hf O O Hf Hf O O O O O Hf O O O O O Hf O O O Hf O O O O O O Hf O O Hf Hf Hf O O O O O Hf O O Hf Hf Hf O O Hf O O Hf O O O O Hf Hf O O Hf O Hf O Hf Hf O Hf Hf O O O O Dy Nb Nb O O O O O O O Nb Nb O Dy O O Nb Nb O O O O O", "tags": "11111010010010001101010101001101001111001001101010010010000111100101101111211121121112111212112221221111212212122111111222222121212211222212222211111111111111111111111111", "positions_angstrom": [[6.815, 4.927, 13.779], [7.067, 8.636, 12.261], [10.012, 8.861, 10.973], [6.819, 1.386, 13.029], [4.656, 9.769, 14.162], [1.683, 9.349, 6.135], [9.086, 6.961, 9.866], [3.358, 4.165, 8.731], [4.925, 0.256, 5.893], [7.997, 8.082, 10.212], [9.61, 0.079, 6.32], [5.833, 0.377, 8.36], [3.348, 1.946, 11.608], [0.012, 7.313, 9.012], [5.95, 8.423, 5.564], [5.747, 9.278, 8.63], [7.36, 1.341, 9.675], [7.868, 0.01, 10.273], [7.364, 8.308, 6.408], [6.181, 2.559, 12.167], [2.105, 6.207, 7.979], [0.023, 4.311, 12.456], [8.967, 1.576, 6.142], [8.426, 5.302, 13.836], [4.511, 8.769, 7.684], [5.124, 8.875, 10.055], [7.072, 8.589, 7.991], [4.584, 9.181, 6.09], [8.808, 10.274, 12.644], [2.337, 8.408, 10.473], [1.116, 0.447, 8.44], [6.062, 4.094, 14.976], [8.209, 4.13, 6.832], [3.106, 8.949, 5.412], [0.182, 6.59, 13.722], [2.37, 5.482, 12.932], [6.461, 2.28, 10.551], [4.6, 2.671, 12.326], [8.014, 2.541, 7.064], [8.266, 6.064, 8.732], [8.413, 9.267, 11.337], [0.682, 6.831, 7.607], [0.907, 7.991, 6.529], [3.249, 0.472, 12.199], [3.89, 7.938, 10.669], [1.533, 2.036, 8.426], [7.926, 0.454, 13.832], [8.243, 2.182, 8.636], [1.609, 5.084, 10.445], [2.145, 10.183, 7.447], [6.48, 2.259, 6.656], [1.054, 9.301, 10.979], [10.131, 0.107, 7.877], [10.202, 5.732, 6.951], [6.066, 6.347, 13.548], [7.892, 6.78, 6.238], [8.597, 5.654, 7.182], [3.987, 2.076, 7.466], [8.492, 9.428, 6.0], [9.311, 6.218, 11.33], [1.561, 4.431, 11.96], [3.846, 6.457, 9.98], [6.784, 4.013, 12.439], [5.31, 1.259, 7.097], [0.48, 10.253, 5.441], [3.613, 1.862, 10.005], [3.064, 2.584, 8.664], [1.157, 0.087, 10.0], [4.242, 8.088, 12.269], [2.675, 5.5, 9.298], [1.764, 6.418, 14.148], [9.673, 5.644, 12.818], [2.283, 0.415, 18.875], [5.634, 0.031, 19.123], [2.114, 9.391, 22.774], [2.125, 3.135, 18.888], [7.556, 9.602, 19.168], [5.39, 7.9, 15.574], [9.113, 9.391, 22.772], [3.864, 9.424, 19.295], [2.117, 6.946, 20.48], [3.865, 9.065, 24.587], [3.869, 8.083, 20.849], [0.386, 2.829, 20.7], [0.375, 8.046, 20.712], [2.11, 1.418, 22.572], [0.399, 4.313, 19.19], [0.383, 5.547, 20.879], [3.839, 5.521, 20.903], [5.614, 4.139, 22.772], [9.194, 8.329, 18.908], [9.114, 4.143, 22.776], [5.542, 6.831, 20.413], [5.686, 5.294, 19.061], [3.863, 1.372, 24.527], [0.362, 6.624, 24.537], [3.865, 0.004, 23.056], [9.245, 3.007, 18.822], [7.364, 6.623, 24.532], [2.115, 4.143, 22.771], [9.091, 5.531, 18.987], [7.455, 0.295, 20.908], [3.822, 0.292, 20.924], [5.568, 1.584, 20.425], [0.366, 3.813, 24.586], [4.899, 7.751, 18.598], [5.613, 7.918, 24.162], [0.363, 0.006, 23.057], [7.472, 4.285, 19.153], [7.362, 3.813, 24.588], [0.411, 0.281, 20.832], [0.363, 9.066, 24.586], [9.111, 1.419, 22.576], [3.904, 2.815, 20.714], [3.832, 4.272, 19.232], [9.17, 0.362, 18.894], [7.292, 2.767, 20.465], [9.163, 1.678, 20.444], [9.09, 6.921, 20.45], [9.113, 7.919, 24.163], [9.115, 6.67, 22.578], [3.865, 6.623, 24.534], [5.613, 2.667, 24.162], [5.611, 1.418, 22.576], [0.363, 1.373, 24.529], [2.134, 1.733, 20.472], [7.362, 9.064, 24.587], [3.882, 9.73, 17.001], [5.611, 6.666, 22.579], [7.21, 8.033, 20.412], [9.114, 2.668, 24.162], [2.113, 7.92, 24.166], [7.228, 3.569, 17.203], [7.397, 5.548, 20.935], [0.364, 5.258, 23.063], [5.615, 9.389, 22.77], [3.864, 5.256, 23.061], [7.364, 1.372, 24.533], [0.368, 9.453, 19.187], [7.364, 5.255, 23.061], [2.112, 6.67, 22.582], [2.114, 2.668, 24.158], [7.365, 0.006, 23.059], [3.863, 3.814, 24.586], [0.795, 9.724, 17.129], [2.158, 5.784, 15.616], [2.511, 7.864, 14.389], [9.244, 2.651, 16.548], [2.021, 3.773, 16.262], [5.37, 3.095, 16.587], [2.193, 5.639, 18.9], [1.57, 3.383, 14.653], [4.014, 4.634, 17.019], [2.1, 2.925, 11.853], [5.769, 1.312, 16.069], [7.048, 9.714, 14.551], [1.26, 9.45, 12.559], [2.802, 9.689, 13.598], [5.815, 8.227, 13.515], [0.852, 1.903, 16.77], [3.747, 7.042, 16.782], [2.147, 0.244, 14.908], [2.137, 8.318, 18.901], [2.04, 0.51, 16.821], [5.66, 9.861, 16.113], [8.663, 1.34, 14.942], [0.316, 4.299, 17.077], [5.231, 2.76, 18.568], [3.424, 2.283, 16.467], [7.033, 9.468, 17.217]]}, "structure_after_r2SCAN": {"cell_angstrom": [10.5, 10.5, 30.0], "elements": "Si O O O O Si Si O O O Si O Si O O Si Si O Si Si O O O O O O O Si O O Si O O O O O O O Si O Si Si O O Si O Si O O O O Si O O O O Si O O O Si O O Si O O Si O O Si Si Si O O O O Hf O O Hf Hf O O O O O Hf O O O O O Hf O O O Hf O O O O O O Hf O O Hf Hf Hf O O O O O Hf O O Hf Hf Hf O O Hf O O Hf O O O O Hf Hf O O Hf O Hf O Hf Hf O Hf Hf O O O O Dy Nb Nb O O O O O O O Nb Nb O Dy O O Nb Nb O O O O O", "tags": "11111010010010001101010101001101001111001001101010010010000111100101101111211121121112111212112221221111212212122111111222222121212211222212222211111111111111111111111111", "positions_angstrom": [[6.92, 4.99, 13.644], [7.08, 8.719, 12.187], [10.047, 8.856, 10.949], [6.973, 1.501, 13.009], [4.764, 9.864, 14.05], [1.683, 9.349, 6.135], [9.108, 6.943, 9.865], [3.358, 4.165, 8.731], [4.925, 0.256, 5.893], [8.026, 8.062, 10.206], [9.61, 0.079, 6.32], [5.833, 0.377, 8.36], [3.432, 1.997, 11.58], [0.012, 7.313, 9.012], [5.95, 8.423, 5.564], [5.747, 9.278, 8.63], [7.344, 1.317, 9.638], [7.879, -0.014, 10.2], [7.364, 8.308, 6.408], [6.266, 2.612, 12.125], [2.105, 6.207, 7.979], [0.142, 4.354, 12.522], [8.967, 1.576, 6.142], [8.516, 5.34, 13.79], [4.511, 8.769, 7.684], [5.125, 8.878, 10.049], [7.072, 8.589, 7.991], [4.584, 9.181, 6.09], [8.892, 10.32, 12.551], [2.355, 8.4, 10.406], [1.116, 0.447, 8.44], [6.209, 4.094, 14.808], [8.209, 4.13, 6.832], [3.106, 8.949, 5.412], [0.278, 6.656, 13.719], [2.464, 5.616, 12.875], [6.463, 2.252, 10.524], [4.686, 2.665, 12.343], [8.014, 2.541, 7.064], [8.266, 6.064, 8.732], [8.452, 9.289, 11.286], [0.682, 6.831, 7.607], [0.907, 7.991, 6.529], [3.281, 0.492, 12.075], [3.897, 7.929, 10.648], [1.533, 2.036, 8.426], [8.067, 0.522, 13.758], [8.243, 2.182, 8.636], [1.61, 5.124, 10.448], [2.145, 10.183, 7.447], [6.48, 2.259, 6.656], [1.086, 9.287, 10.958], [10.131, 0.107, 7.877], [10.202, 5.732, 6.951], [6.158, 6.4, 13.459], [7.892, 6.78, 6.238], [8.597, 5.654, 7.182], [3.987, 2.076, 7.466], [8.492, 9.428, 6.0], [9.392, 6.207, 11.317], [1.658, 4.498, 11.975], [3.87, 6.444, 9.969], [6.86, 4.092, 12.291], [5.31, 1.259, 7.097], [0.48, 10.253, 5.441], [3.675, 1.889, 9.981], [3.064, 2.584, 8.664], [1.178, 0.087, 9.995], [4.238, 8.107, 12.249], [2.675, 5.5, 9.298], [1.872, 6.521, 14.123], [9.78, 5.697, 12.816], [2.536, 0.577, 18.713], [5.921, 0.202, 18.893], [2.414, 9.608, 22.553], [2.397, 3.331, 18.669], [7.858, 9.778, 18.966], [5.492, 8.002, 15.478], [9.412, 9.608, 22.552], [4.149, 9.628, 19.124], [2.421, 7.126, 20.258], [4.164, 9.281, 24.366], [4.146, 8.293, 20.662], [0.664, 3.037, 20.482], [0.705, 8.25, 20.487], [2.41, 1.635, 22.352], [0.656, 4.494, 18.959], [0.7, 5.75, 20.635], [4.121, 5.724, 20.677], [5.913, 4.356, 22.552], [9.495, 8.525, 18.727], [9.414, 4.359, 22.555], [5.83, 7.022, 20.19], [5.966, 5.464, 18.847], [4.163, 1.588, 24.306], [0.662, 6.841, 24.316], [4.165, 0.22, 22.835], [9.509, 3.205, 18.636], [7.664, 6.839, 24.311], [2.414, 4.359, 22.55], [9.378, 5.732, 18.764], [7.743, 0.498, 20.685], [4.122, 0.506, 20.712], [5.854, 1.773, 20.212], [0.666, 4.029, 24.365], [5.165, 7.933, 18.423], [5.913, 8.135, 23.942], [0.662, 0.222, 22.836], [7.759, 4.478, 18.942], [7.662, 4.03, 24.367], [0.682, 0.489, 20.622], [0.662, 9.283, 24.365], [9.411, 1.636, 22.355], [4.178, 3.019, 20.52], [4.13, 4.446, 19.026], [9.451, 0.568, 18.656], [7.571, 2.97, 20.259], [9.442, 1.868, 20.234], [9.39, 7.114, 20.231], [9.412, 8.136, 23.942], [9.414, 6.887, 22.358], [4.165, 6.839, 24.314], [5.913, 2.884, 23.941], [5.911, 1.634, 22.355], [0.663, 1.589, 24.308], [2.411, 1.943, 20.269], [7.661, 9.281, 24.366], [4.063, 9.842, 16.853], [5.911, 6.882, 22.358], [7.5, 8.223, 20.204], [9.413, 2.884, 23.941], [2.412, 8.136, 23.946], [7.475, 3.675, 17.022], [7.699, 5.748, 20.708], [0.664, 5.474, 22.843], [5.914, 9.606, 22.55], [4.164, 5.473, 22.84], [7.664, 1.588, 24.312], [0.665, 9.649, 18.977], [7.664, 5.471, 22.84], [2.412, 6.887, 22.361], [2.413, 2.884, 23.938], [7.664, 0.222, 22.838], [4.163, 4.03, 24.366], [1.074, 9.858, 16.946], [2.311, 5.884, 15.565], [2.592, 7.977, 14.417], [9.486, 2.747, 16.398], [2.301, 3.863, 16.161], [5.616, 3.153, 16.429], [2.537, 5.858, 18.612], [2.001, 3.474, 14.523], [4.244, 4.66, 16.829], [2.209, 3.002, 11.816], [6.015, 1.348, 15.974], [7.17, 9.781, 14.456], [1.34, 9.392, 12.531], [2.912, 9.756, 13.506], [5.859, 8.286, 13.452], [1.1, 2.046, 16.631], [3.676, 7.32, 16.779], [2.293, 0.421, 14.735], [2.46, 8.457, 18.63], [2.319, 0.67, 16.645], [5.899, 9.899, 16.037], [8.868, 1.366, 14.85], [0.535, 4.416, 16.872], [5.508, 2.894, 18.41], [3.676, 2.297, 16.367], [7.322, 9.471, 17.062]]}, "notes_on_the_results": {"known_limit": "Where our DFT code holds a lanthanide's 4f shell in the core, it uses pslibrary's PAW files with an added f projector. That projector was set by agreement with VASP, so a repeat in VASP isn't wholly independent. "}, "run_times": ["melt and quench of 2 cells with the learned potential PET-MAD, 64 runs (170 atoms): 2,602 to 6,623 s each on 4 vCPUs (AMD EPYC, Intel Xeon).", "r²SCAN relaxation in our DFT code, 128 runs (170 atoms): 112 to 731 s each on 16 vCPUs (AMD EPYC, Intel Xeon).", "HSE06 single point in our DFT code, 4 runs (170 atoms): 587 to 910 s each on 16 vCPUs (AMD EPYC, Intel Xeon)."]}